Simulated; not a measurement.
{"fragment": "CH2N", "formula": "CH2N", "face": "Ru(10-15)", "about": "Part of a network of reactions for the thermal atomic layer deposition of Ru on itself. The slab was cut from the crystal at rev-vdW-DF2's lattice (a = 2.711, c = 4.276 Å), and is 7.2 Å thick, with its lowest 50% of atoms held. It has narrow (0001) terraces, between steps of both close-packed sorts. In rev-vdW-DF2's tests of this slab with Cl, CO and an adatom, a finer k-mesh than the energies' moved an energy of adsorption by up to 0.01 eV (0.6%), a wider cell (where the site was the same) by 0.01 eV (0.6%), and more held layers by 0.13 eV (7.0%), where the percentages are of those energies' mean size.", "method": "Plane-wave PAW DFT. rev-vdW-DF2 made the structures and vibrations, from starts that learned potentials proposed, and r²SCAN+rVV10, optB88-vdW and RPBE are single points on those structures. optB88-vdW is close kin to rev-vdW-DF2, so their agreement shows little, and RPBE has no dispersion, so it binds large fragments too weakly. A star marks what is adsorbed. Each fragment is alone in its cell on a clean face, where a film that grows is crowded and rough. Energies are electronic, with no zero-point energy unless they say so. The slab is Ru80, with its lowest 40 atoms held, in a cell of 1.35 nm² by 22.5 Å, with a dipole correction. Its k-mesh is 2×2 shifted for structures and 3×3 for energies, which are extrapolated from a Gaussian smearing of 0.2 eV. Each energy had a search for lower electronic states. rev-vdW-DF2's also tested for a magnet, and the other methods have spin only where it found one. Free molecules and solids were relaxed in rev-vdW-DF2 too, in cells and meshes of their own, and each method has one cutoff for them and the slab. Atoms count as bonded within 1.22 times the sum of their covalent radii plus 0.1 Å, and hollows of different stacking aren't told apart. Wavenumbers are with the slab held still, so by the reduced mass the stretch of a bond to one of its atoms is too low, by up to about half where that atom is much the lighter.", "search": "The learned potential PET-MAD relaxed 40 starts, which were made by docking it at random sites. It then tried 16 changes to the lowest. Another learned potential relaxed 96 more starts. DFT relaxed 6 of the proposed structures. Its state came from none of those searches' starts, but from a second search or a saddle's descent.", "known_errors": ["Against 9 binding energies of H, O and small molecules on Ru, Rh and Ir, derived from measurements, the mean absolute error was 0.33 eV (29% of the mean size) in rev-vdW-DF2, 0.49 (43%) in r²SCAN+rVV10, 0.33 (29%) in optB88-vdW and 0.29 (25%) in RPBE. In rev-vdW-DF2, all of them were too strong. RPBE's error is mostly that of NH₃ and two alkanes, which it binds too weakly or not at all. In rev-vdW-DF2, 7 differences between them of over 0.2 eV (0.61 on average) were 25% off, and 100% had the right sign. So rev-vdW-DF2 missed our pass mark (0.2 eV and 25%, with differences under 50% off and 85% right in sign). Trends between faces are barely tested. No measured case had a halogen, a precursor or a large ligand, or was on Mo or a compound.", "A random 75 early fragments were searched again, about three times as hard and from another seed. In rev-vdW-DF2 that found a state over 0.1 eV lower (3% of a mean formation energy) in 6 of them, by at most 0.8 eV. The larger ones among them had had about 50 to 65 starts on PET-MAD, where later ones have 112."], "formation_energy_eV": {"reaction": "CH4(g) + NH3(g) → CH2N* + 2.5 H2(g)", "rev-vdW-DF2": 0.38, "r²SCAN+rVV10": 0.44, "optB88-vdW": 0.45, "RPBE": 1.4, "range": "1.02 eV, 153% of their mean size (0.07 eV without RPBE)", "signs": "agree"}, "in_rev-vdW-DF2": {"bonded": "C to 2 Ru; N to 3 Ru", "bonds_to_the_slab_Å": {"C1–Ru(s)": [2.19, 2.42], "N4–Ru(s)": [2.02, 2.02, 2.02]}, "own_bonds_Å": {"C1–H2": 1.15, "C1–H3": 1.1, "C1–N4": 1.43}, "bader_charge_e": -0.84, "bader_charges_e": {"C1": 0.1, "H2": -0.01, "H3": 0.07, "N4": -0.99}, "work_function_eV": {"clean": 4.87, "with_it": 4.71}, "d_band_centre_of_the_bonded_atoms_when_clean_eV": -1.45, "largest_move_of_a_slab_atom_Å": 0.13, "wavenumbers_cm-1": "212 343 378 436 460 499 934 1027 1086 1350 2381 2921", "poses_and_their_eV_above_it_on_the_structures_mesh": [["C to 2 Ru; N to 3 Ru", 0.0], ["C to 1 Ru; N to 3 Ru", 0.13], ["C to 1 Ru; N to 3 Ru", 0.14], ["C to 2 Ru; N to 3 Ru", 0.35], ["C to 1 Ru; N to 2 Ru", 0.44], ["N to 2 Ru", 0.44]], "structure_Å": "C1 0.00 0.00 0.90; H2 0.16 1.05 1.37; H3 -0.21 -0.67 1.76; N4 -1.04 0.04 -0.08; Ru(s) 1.44 1.67 -0.10; Ru(s) 1.68 -0.97 -0.11; Ru(s) -0.85 1.48 -1.48; Ru(s) -0.55 -1.33 -1.49; Ru(s) -2.97 -0.17 -0.63"}, "run_times": ["a search for a fragment's poses with the learned potential PET-MAD (84 atoms): 127 s on 16 vCPUs (Intel Xeon).", "relaxations with a learned potential, and not DFT (84 atoms): 7 s on one shared H100.", "rev-vdW-DF2 relaxation of a slab, 7 runs (80 to 84 atoms): 45 to 373 s each on 16 vCPUs (AMD EPYC, Intel Xeon).", "rev-vdW-DF2 single point on a slab, with a search for lower electronic states, 3 runs (80 to 84 atoms): 29 to 432 s each on 16 vCPUs (AMD EPYC).", "r²SCAN+rVV10 single point on a slab, with a search for lower electronic states, 2 runs (80 to 84 atoms): 156 to 810 s each on 16 vCPUs (AMD EPYC, Intel Xeon).", "optB88-vdW single point on a slab, with a search for lower electronic states, 2 runs (80 to 84 atoms): 54 to 84 s each on 16 vCPUs (AMD EPYC).", "RPBE single point on a slab, with a search for lower electronic states, 2 runs (80 to 84 atoms): 37 to 56 s each on 16 vCPUs (AMD EPYC).", "rev-vdW-DF2 force constants of an adsorbate by finite differences in the DFT code (84 atoms): 808 s on 16 vCPUs (Intel Xeon)."]}